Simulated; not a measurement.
{"formula": "RbTiP2O7", "space_group": "P2_1/c", "property": "effective masses", "method": {"name": "r²SCAN+U without spin–orbit coupling or phonons, as the bare bands' conductivity masses, averaged over each edge's carriers at 300 K", "program": "The DFT code and BoltzTraP2 26.3.1"}, "notes": ["A carrier's mass is the harmonic mean over directions.", "The distance to the next band is the least at one k-point, among the states within 0.1 eV of the edge.", "A density-of-states mass is that of one band with both spins which would hold as many carriers.", "The moments are held in their order, which a real crystal may have lost at 300 K. Another order, even of nearly the same energy, can halve or double a heavy mass.", "Values are capped at 50 mₑ. A heavier mass is only rough, and the interpolation's noise can make it far too light.", "These masses can depend strongly on the U, and with the same U two codes differed by a quarter in one of our tests. Real carriers in such a crystal may hop as small polarons, which are left out.", "Coordinates of k are in the reciprocal axes of the conventional cell.", "The remaining notes are on the crystal's structure and ground state.", "r²SCAN+U can choose the wrong magnetic order, or give one to a crystal that really has none.", "A U can give moments to a compound with one d electron that really has none, as it does the metal SrVO₃, and VO₂, whose ions really pair."], "caution": "Some of these results are doubtful; see the notes after them.", "values": {"electron_mass_mₑ": 8.7, "electron_masses_by_direction_mₑ": {"at 6° from the normal to the ab plane": 5.1, "along b": 9.8, "at 6° from a": 21}, "electron_density_of_states_mass_mₑ": 4.7, "effective_density_of_conduction_states_at_300_K_per_cm3": 2.5e+20, "conduction_bottom_at": "zone-boundary point k = (0.5, 0, 0)", "distance_to_the_next_conduction_band_of_its_spin_eV": 0.0, "distance_to_the_conduction_bottom_of_the_other_spin_eV": 0.67, "hole_mass_mₑ": 25, "hole_masses_by_direction_mₑ": {"along b": 10, "at 7° from a": "over 50", "at 7° from the normal to the ab plane": "over 50"}, "hole_density_of_states_mass_mₑ": 9.6, "effective_density_of_valence_states_at_300_K_per_cm3": 7.5e+20, "valence_top_at": "zone-boundary point k = (0.5, 0, 0)", "distance_to_the_next_valence_band_of_its_spin_eV": 0.0, "distance_to_the_valence_top_of_the_other_spin_eV": 2.54}, "structure": {"cell": {"a": 7.55, "b": 10.335, "c": 8.282, "beta": 105.6}, "sites": [["Rb", "4e", 0.1879, 0.1825, 0.0538], ["Ti", "4e", 0.2362, 0.6005, 0.2594], ["P", "4e", 0.1328, 0.5976, 0.8287], ["P", "4e", 0.438, 0.6361, 0.687], ["O", "4e", -0.002, 0.5016, 0.2735], ["O", "4e", 0.0832, 0.7333, 0.7603], ["O", "4e", 0.1494, 0.5893, 0.0141], ["O", "4e", 0.3234, 0.6069, 0.5094], ["O", "4e", 0.3335, 0.5624, 0.8075], ["O", "4e", 0.371, 0.0785, 0.7722], ["O", "4e", 0.4469, 0.7209, 0.2312]], "relaxed_in": "r²SCAN+U (U = 1.4 eV on Ti)", "starting_structure": "a calculated one from the Materials Project"}, "ground_state": {"method": "r²SCAN+U", "program": "dft", "energy_above_hull_meV_per_atom": 0, "magnetic_order": "ferromagnetic", "kind_of_order_is_decided_in_this_method": false}, "notes_on_the_results": {"notes": ["Holes, whose edge lies at the zone-boundary point k = (0.5, 0, 0): 10.4 mₑ along b, 76 at 7° from a and 110 at 7° from the normal to the ab plane, with a harmonic mean of 25.3. Their density-of-states mass, that of one band with both spins which would hold as many carriers as all their valleys do, is 9.60 mₑ. At the edge's own wavevector, the next band of its spin lies 0.05 eV lower. Among the states within 0.1 eV of the edge, that vertical distance falls to zero. The other spin's edge lies about 2.54 eV lower.", "The remaining notes are on the crystal's structure and ground state.", "The magnetic order is undecided, since the lowest states are too close to rank with confidence.", "The gap depends on the order: in r²SCAN+U and on the same k-points, another state, with opposed spins and no net moment, has a gap that is 0.20 eV wider."], "on_the_method": {"known_error": "We have no test on magnets or on bands as narrow as its electrons' and holes', whose masses depend strongly on the functional and the U, and whose real carriers often hop as small polarons."}}, "run_times": {"this_property": ["r²SCAN+U single point with band energies, 5 runs (44 atoms, 72 k-points, spin-polarised): from 73 s (bands at 32 k-points) to 3.6 min (bands at 320 k-points) on 16 vCPUs (AMD EPYC), summing to 12 min.", "BoltzTraP2, band interpolation and Boltzmann transport (44 atoms, 12 bands, 262 irreducible k-points): 4 s on 4 vCPUs (AMD EPYC).", "Together these used 3.1 vCPU-hours."]}}